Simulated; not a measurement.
{"formula": "NaI", "space_group": "Fm-3m", "property": "the elastic constants, and the bulk, shear and Young's moduli", "method": {"name": "small strains, starting from the crystal as relaxed in LAK", "program": "VASP 6.6.1", "run_in": "LAK", "as_run": ["VASP left the PAW compensation charge out of the functional (LNOAUGXC), except in each run's rough start in PBEsol.", "The strained cells have a finer grid for the orbitals than the relaxation had (PREC = Accurate).", "VASP strained the relaxed crystal, in LAK."], "in_general": "The cell is strained slightly along each independent direction, its atoms are relaxed, and the elastic constants are read from the stresses, in the ground state's own method and magnetic order. The moduli are Hill's means for a dense polycrystal at 0 K. They say how a perfect crystal gives at first, and nothing of when it yields or breaks. Our DFT code, VASP or ABINIT gives the forces and stresses, and our own scripts fit the constants to them. Outside our DFT code they also relax the atoms, and they correct VASP's stress for its cutoff."}, "notes": ["VASP strained the relaxed crystal, in LAK."], "values": {"bulk_modulus_in_GPa": 18, "shear_modulus_in_GPa": 10, "Young's_modulus_in_GPa": 26}, "structure": {"cell": {"a": 6.475}, "sites": [["Na", "4a", 0, 0, 0], ["I", "4b", 0.5, 0.5, 0.5]], "relaxed_in": "LAK", "starting_structure": "a measured one from the Crystallography Open Database"}, "notes_on_the_results": {"notes": ["Elastic constants in GPa (atoms relaxed under strains of about 1%): C₁₁ = 35.6, C₁₂ = 9.5, C₄₄ = 8.5.", "A polycrystal, by Hill's mean: bulk modulus 18.2 GPa, shear modulus 10.1 GPa, Young's modulus 25.5 GPa, Poisson's ratio 0.27.", "VASP left the PAW compensation charge out of the functional (LNOAUGXC), except in each run's rough start in PBEsol. The crystal was first relaxed again with that setting, which made its volume 0.5% larger. This calculation doesn't test the error that LNOAUGXC itself brings.", "The strained cells have a finer grid for the orbitals than the relaxation had (PREC = Accurate).", "Each strained cell's stress is from a further run on its relaxed atoms, which was restarted until that stress changed by under 0.004 GPa."]}, "run_times": {"this_calculation": ["VASP, LAK single point for the elastic constants, 4 runs (2 atoms): from 74 s (7×7×7 k-mesh) to 6.9 min (7×7×7 k-mesh, restarted until its stress was steady) on 4 vCPUs, summing to 13 min.", "The learned potential PET-OMat, finite-difference Hessian to precondition DFT's relaxation for the elastic constants, 3 runs (2 atoms): 1 to 17 s each on 4 vCPUs (AMD EPYC), summing to 19 s.", "VASP, LAK relaxation for the elastic constants (2 atoms, 4×4×4 k-mesh, 3 steps): 14 min on 4 vCPUs (AMD EPYC).", "VASP, LAK relaxation in a fixed cell for the elastic constants, 2 runs (2 atoms, 7×7×7 k-mesh, 1 step): 5.2 to 11 min each on 4 vCPUs (Intel Xeon).", "Together these used 2.9 vCPU-hours."]}}